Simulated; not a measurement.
{"formula": "CePu3I8", "space_group": "C2/m", "property": "a calculation that gave no result", "of": {"calculation": "the spins' linear response", "settings": {"transition": "Curie", "functional": "r2SCAN"}}, "method": {"name": "the spins' linear response, for the crystal as relaxed in r²SCAN+rVV10", "program": "dft"}, "notes": ["The remaining notes are on the crystal's structure and ground state.", "r²SCAN leaves the 4f electron of trivalent Ce at the Fermi level, which can make an insulator a metal. A partly filled 4f shell has several states in r²SCAN, and a calculation can end in one that is up to 0.1 eV per atom above the lowest.", "A partly filled 5f shell has several states in r²SCAN, and a calculation can end in one that is up to 0.1 eV per atom above the lowest, with another gap and another ranking of the magnetic orders. In our tests, r²SCAN's volumes for metals with moments on plutonium ran from 6% too small to 10% too large.", "The ground state's moments on plutonium are the spins alone, without the orbital moments that spin–orbit coupling brings. The real moments on plutonium, and their order, may be quite different, and in many such metals they vanish.", "Spin–orbit coupling, which is left out, splits the 5f bands of plutonium, and DFT can miss strong correlation in them, so the real states at the Fermi level may be quite different.", "Without a U, r²SCAN+rVV10 can turn an insulating oxide or halide with moments into a metal.", "r²SCAN+rVV10 can give a metal moments that are too large, or that the real one lacks, and can choose the wrong order."], "caution": "The crystal's structure or ground state is in some doubt; see the notes after the results.", "structure": {"cell": {"a": 15.268, "b": 8.841, "c": 8.858, "beta": 125}, "sites": [["Ce", "2a", 0, 0, 0], ["Pu", "2b", 0, 0.5, 0], ["Pu", "4e", 0.25, 0.25, 0], ["I", "4i", 0.2581, 0, 0.2676], ["I", "4i", 0.245, 0, 0.7351], ["I", "8j", -0.005, 0.2529, 0.7327]], "relaxed_in": "r²SCAN+rVV10", "starting_structure": "a calculated one from the Alexandria database"}, "ground_state": {"method": "r²SCAN+rVV10", "program": "dft", "energy_above_hull_meV_per_atom": 58, "magnetic_order": "ferrimagnetic", "kind_of_order_is_decided_in_this_method": false}, "notes_on_the_results": {"notes": ["The calculation in r²SCAN gave no ordering temperature. In this calculation the order doesn't hold, since some of its spins turn over or die, so there are no values.", "The remaining notes are on the crystal's structure and ground state.", "The crystal's structure is within 0.1 Å of space group R-3m.", "One structure of this formula that might lie lower, CePu₃I₈ (from Alexandria, space group C2/m, with 12 atoms in its primitive cell), went uncalculated, so the energy above the hull may be too low.", "The magnetic order is undecided, since the runs disagree on how the lowest states rank.", "An earlier run with moments ended about 23 meV per atom below the ground state that is given, in a state of the electrons that the final runs didn't find again. So the crystal's energy is probably too high by about that, and the differences between its magnetic orders are in doubt."]}, "run_times": {"this_calculation": ["r²SCAN single point (12 atoms, 3×3×3 k-mesh, spin-polarised, light settings): 5.1 min on 4 vCPUs (Intel Xeon)."]}}